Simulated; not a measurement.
{"formula": "RbSnCl3", "space_group": "Pnma", "property": "relaxed structure and formation energy", "method": {"name": "r²SCAN+rVV10", "program": "dft"}, "notes": ["The values with spin–orbit coupling rest on a further run, with no atom moved. All the others leave it out.", "The hull is built from a list of measured and predicted phases of these elements, in the same method. Most of those were relaxed by a learned potential and then loosely by DFT, which in a few left the potential's cell as it was.", "A label such as Cl1 counts that element's sites, in the structure's order.", "The formation energy is relative to bcc Rb, grey Sn and Cl₂ molecules.", "The gap of a halide in r²SCAN+rVV10 is typically 25 to 35% too narrow, by our tests."], "caution": "Some of these results are doubtful; see the notes after them.", "structure": {"cell": {"a": 8.591, "b": 4.228, "c": 15.961}, "sites": [["Rb", "4c", 0.0872, 0.25, 0.1563], ["Sn", "4c", 0.3797, 0.25, 0.9302], ["Cl", "4c", 0.2082, 0.25, 0.8035], ["Cl", "4c", 0.3137, 0.25, 0.4967], ["Cl", "4c", 0.4671, 0.25, 0.15]], "relaxed_in": "r²SCAN+rVV10", "before_relaxation": {"source": "a calculated one from the Alexandria database", "space_group": "Pnma", "cell": {"a": 8.882, "b": 4.391, "c": 16.255}, "sites": [["Rb", "4c", 0.0918, 0.25, 0.1604], ["Sn", "4c", 0.3634, 0.25, 0.9303], ["Cl", "4c", 0.2003, 0.25, 0.8014], ["Cl", "4c", 0.3156, 0.25, 0.497], ["Cl", "4c", 0.4746, 0.25, 0.1408]]}}, "values": {"formation_energy_eV_per_atom": -1.687, "energy_above_hull_meV_per_atom": 1, "cohesive_energy_eV_per_atom": 3.33, "band_gap_eV": 3.43, "gap_is_direct": false, "least_direct_gap_eV": 3.58, "density_g_per_cm3": 3.56, "volume_Å3_per_atom": 28.99, "magnetic_order": "none", "formation_energy_with_spin_orbit_eV_per_atom": -1.681, "band_gap_with_spin_orbit_eV": 3.39, "least_direct_gap_with_spin_orbit_eV": 3.48, "dimensions_of_bonding": 3, "is_polar": false, "nearest_neighbours_Å": {"Sn–Cl": 2.5, "Rb–Cl": 3.26}, "neighbours": {"Rb": "9 Cl at 3.26 to 3.62 Å", "Sn": "5 Cl (1 at 2.50, 2 at 2.80 and 2 at 2.89 Å)", "Cl1": "1 Sn at 2.50 Å and 4 Rb (2 at 3.36 and 2 at 3.62 Å)", "Cl2": "2 Sn at 2.89 Å (94° apart) and 3 Rb (1 at 3.39 and 2 at 3.42 Å)", "Cl3": "2 Sn at 2.80 Å (98° apart) and 2 Rb at 3.26 and 3.27 Å"}, "shortest_distances_of_other_pairs_Å": {"Sn–Sn": 3.7}, "lowest_mixture_of_other_formulas": [{"formula": "RbSn2Cl5", "space_group": "I4/mcm", "share_of_atoms": 0.64, "formation_energy_eV_per_atom": -1.53, "structure_is_by_analogy": true}, {"formula": "Rb3SnCl5", "space_group": "Pnma", "share_of_atoms": 0.36, "formation_energy_eV_per_atom": -1.968, "structure_is_by_analogy": true}], "energy_above_that_mixture_meV_per_atom": 1}, "notes_on_the_results": {"notes": ["DFT reaches this structure both by itself and after a learned potential has taken the relaxation's first steps. No distortion of lower symmetry was looked for, except any that an order of spins or orbitals brings, so the crystal may be unstable against one.", "Through its 5 Cl, Sn shares edges with 2 Sn. That count leaves out Rb.", "Another structure of this formula, one built by analogy with a form of CsSnCl₃, in space group P2_1/c, lies 4 meV per atom below the crystal, which counts as a tie, and its volume is about 6% larger.", "The relaxed crystal is itself among the listed phases, one built by analogy with a form of RbSnI₃.", "No moments survive from a start with parallel spins.", "The band gap is indirect, from a point near k = (0.23, 0.32, 0.01) to the zone-boundary point k = (0.5, 0, 0). The least direct gap lies at a point near k = (0, 0, 0.17). Here k is in the reciprocal axes of the conventional cell."], "on_the_method": {"known_error": "On compounds with a large volume per atom in our tests, it missed measured formation enthalpies by 0.06 eV per atom and volumes by 1.7% on average. Its competing phases and elements may have used any of our builds. Put on one zero, their energies agreed within 0.13 meV per atom in nine of ten, but about one magnetic run in fifty ended in another state."}}, "run_times": {"relaxation_and_ground_state": ["The learned potential PET-MAD, first guess at the structure, which DFT may not use (20 atoms): 15 s on 4 vCPUs (AMD EPYC).", "r²SCAN+rVV10 single point, 3 runs (20 atoms): from 15 s (12 k-points) to 36 s (16 k-points, spin-polarised) on 4 vCPUs (Intel Xeon), summing to 85 s.", "r²SCAN+rVV10 single point (20 atoms, 72 k-points): 21 s on 16 vCPUs (Intel Xeon).", "r²SCAN+rVV10 relaxation, 2 runs (20 atoms, 6 steps): 10 s (16 k-points) and 15 s (12 k-points) on 16 vCPUs (Intel Xeon).", "r²SCAN+rVV10 single point with band energies, 3 runs (20 atoms, 16 k-points): from 6 s (bands at 30 k-points) to 12 s (bands at 29 k-points) on 16 vCPUs, summing to 26 s.", "r²SCAN+rVV10+SOC single point with band energies (20 atoms, 12 k-points, bands at 14 k-points): 21 s on 16 vCPUs (Intel Xeon).", "Together these used 31 vCPU-minutes."]}}